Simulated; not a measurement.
{"material": "amorphous Si₀.₈Zr₀.₂O₁.₄₅N₀.₃₆ on GaN", "family": "amorphous insulators on GaN and silicon carbide", "design": {"channel": "GaN", "host": "Si", "guest": "Zr", "share": 0.2, "nitrogen": 0.2}, "what": "one cell of amorphous Si₀.₈Zr₀.₂O₁.₄₅N₀.₃₆", "formula": "Zr8N14O59Si32", "method": "Quenched from the melt with the learned potential PET-MAD, which also gave the vibrations, and relaxed with its cell in r²SCAN (our DFT code). The gap with vibrations is from one snapshot, so its difference from the gap at rest is noisy. A gap is at Γ. It passes over one filled level for every 20 anions, and up to as many empty ones that are spread over fewer than ten atoms. The optical permittivity is from r²SCAN in VASP.", "check_against_measurements": {"summary": "Barriers for holes were compared with 18 photoemission values from three groups, mostly of simple oxides on GaN. A change of insulator within one group's values was 0.63 eV off, against 1.03 eV for predicting no change, but among the metal oxides alone it was hardly better than predicting no change. Barriers for electrons failed the same check (1.6 eV off, no better than no change), and oxynitrides, the interface's own dipole and the other properties are unchecked.", "properties": {"barrier for holes": {"bar": "missed, with an error in a change of 0.63 eV, where 0.5 was allowed and predicting no change gives 1.03", "least_change_taken_as_resolved": "0.65 eV"}}, "failed": {"barrier for electrons": "an error in a change of 1.63 eV, against a bar of 0.50 and 1.60 for predicting no change"}}, "known_limit": "Against 12 measured cases on GaN and SiC, ten of this method's conduction edges were within about 0.8 eV, as often high as low. MgO's was about 3 eV too low, and that of an oxide of Al and Ti 1.5 eV too high. So a change in the barrier for electrons between insulators was no better than predicting none.", "caveats": ["By our own rule, a cell is partly crystallised if its cations' strongest Bragg peak is over half a perfect crystal's. Glassy ones have 0.15 to 0.4 of it, and some lie between.", "The hybrid's gaps of these glasses can miss those of real films by about 2 eV either way. Silica's is 9.9 eV against a measured 8.9 (Afanas'ev and Stesmans, 2000), and MgO's barriers on GaN are 2.3 eV for holes and 0.1 for electrons, against a measured 1.2 and 2.8 (Supardan and colleagues, 2019)."], "quench_ps": 14.4, "partly_crystallised": false, "density_g_cm3": 2.891, "optical_permittivity_zz": 2.816, "gap_ev": {"r2scan": 4.2, "hse06": 5.202, "dielectric_dependent_pbe0": 6.931, "dielectric_dependent_pbe0_with_vibrations": 7.019}, "cations": {"Si": {"anions_around": 4.0, "median_bond_angstrom": 1.637}, "Zr": {"anions_around": 5.375, "median_bond_angstrom": 2.141}}, "largest_force_left_ev_angstrom": 0.042, "structure_from_learned_potential": {"lattice_angstrom": [[11.667, 0.0, 0.0], [0.0, 11.667, 0.0], [0.0, 0.0, 11.667]], "sites_fractional": [["O", 0.0386, 0.209, 0.5786], ["O", 0.2694, 0.8638, 0.9867], ["O", 0.6684, 0.5054, 0.2564], ["O", 0.098, 0.5985, 0.3574], ["Si", 0.5492, 0.0427, 0.0573], ["Si", 0.1859, 0.5141, 0.4276], ["Si", 0.456, 0.9904, 0.8127], ["Si", 0.4893, 0.7604, 0.6681], ["O", 0.3711, 0.3183, 0.0945], ["O", 0.1345, 0.0309, 0.6819], ["N", 0.4561, 0.1194, 0.1401], ["Si", 0.6995, 0.2516, 0.0505], ["O", 0.2936, 0.9156, 0.5084], ["N", 0.813, 0.7426, 0.2267], ["O", 0.4095, 0.4805, 0.9346], ["Zr", 0.622, 0.8005, 0.1738], ["Si", 0.901, 0.5967, 0.8821], ["O", 0.8688, 0.7827, 0.4745], ["O", 0.039, 0.0054, 0.489], ["Si", 0.5801, 0.7434, 0.4224], ["O", 0.2315, 0.7441, 0.2607], ["Si", 0.8874, 0.4166, 0.3497], ["O", 0.3489, 0.0025, 0.317], ["Si", 0.3527, 0.3556, 0.9624], ["O", 0.2965, 0.6163, 0.0667], ["O", 0.0243, 0.6669, 0.1555], ["Si", 0.2517, 0.2622, 0.3979], ["O", 0.5202, 0.263, 0.3027], ["O", 0.2137, 0.3609, 0.9382], ["O", 0.5437, 0.4626, 0.4475], ["O", 0.4915, 0.8809, 0.7364], ["N", 0.1265, 0.0523, 0.9288], ["O", 0.6709, 0.7694, 0.0108], ["Si", 0.6849, 0.5894, 0.755], ["O", 0.8116, 0.6421, 0.782], ["N", 0.483, 0.9559, 0.9548], ["N", 0.0015, 0.2467, 0.8839], ["O", 0.9092, 0.0329, 0.0088], ["O", 0.0122, 0.1981, 0.1055], ["Si", 0.1158, 0.0964, 0.5587], ["Si", 0.4199, 0.4651, 0.3757], ["Si", 0.4944, 0.2394, 0.7658], ["O", 0.6346, 0.1378, 0.0015], ["Zr", 0.9198, 0.9278, 0.1454], ["O", 0.616, 0.3043, 0.7859], ["O", 0.239, 0.0388, 0.1269], ["O", 0.4252, 0.7185, 0.9159], ["O", 0.5127, 0.7178, 0.3018], ["Si", 0.8888, 0.6271, 0.1617], ["O", 0.1601, 0.5239, 0.5677], ["Si", 0.1294, 0.3134, 0.8381], ["Si", 0.8814, 0.328, 0.8609], ["Zr", 0.3679, 0.6536, 0.2135], ["O", 0.097, 0.4124, 0.743], ["N", 0.837, 0.6146, 0.0207], ["O", 0.2795, 0.2096, 0.2705], ["O", 0.916, 0.46, 0.8757], ["Si", 0.0993, 0.7063, 0.2671], ["Si", 0.4818, 0.2631, 0.1676], ["O", 0.0356, 0.8181, 0.3198], ["Zr", 0.5241, 0.2453, 0.4864], ["Si", 0.6677, 0.5057, 0.3942], ["O", 0.5955, 0.682, 0.7085], ["Si", 0.1959, 0.0758, 0.7983], ["O", 0.0184, 0.6541, 0.8383], ["N", 0.1576, 0.3697, 0.4159], ["O", 0.6723, 0.8414, 0.3656], ["Zr", 0.3042, 0.7453, 0.5162], ["O", 0.6307, 0.9627, 0.1414], ["N", 0.4447, 0.4865, 0.2346], ["O", 0.5228, 0.1023, 0.7707], ["Si", 0.6882, 0.6329, 0.9954], ["Si", 0.3451, 0.6038, 0.938], ["O", 0.2033, 0.2131, 0.7758], ["O", 0.8915, 0.5129, 0.2462], ["Si", 0.4067, 0.8348, 0.9921], ["O", 0.7826, 0.3005, 0.9525], ["N", 0.3212, 0.5715, 0.4041], ["O", 0.2484, 0.6013, 0.8416], ["O", 0.8347, 0.314, 0.7289], ["Si", 0.7035, 0.3396, 0.6841], ["Si", 0.3312, 0.0911, 0.2127], ["Zr", 0.0275, 0.8402, 0.4908], ["Si", 0.9117, 0.1939, 0.2038], ["Si", 0.3405, 0.0331, 0.4535], ["Si", 0.7826, 0.7472, 0.3746], ["O", 0.3705, 0.3408, 0.4303], ["O", 0.3192, 0.0144, 0.8017], ["N", 0.4918, 0.7758, 0.5243], ["O", 0.6479, 0.5584, 0.8858], ["Si", 0.1806, 0.9598, 0.0315], ["O", 0.9306, 0.2927, 0.3005], ["N", 0.2371, 0.1399, 0.4822], ["Si", 0.5727, 0.4724, 0.1643], ["N", 0.6917, 0.6436, 0.4336], ["N", 0.5935, 0.341, 0.1008], ["O", 0.4126, 0.2661, 0.875], ["O", 0.9147, 0.0588, 0.2477], ["Si", 0.0088, 0.1319, 0.9792], ["O", 0.5902, 0.5902, 0.088], ["O", 0.9507, 0.4545, 0.4673], ["O", 0.4457, 0.7997, 0.122], ["O", 0.6725, 0.2702, 0.5692], ["Zr", 0.0535, 0.373, 0.5703], ["O", 0.4477, 0.2741, 0.641], ["O", 0.0729, 0.8973, 0.095], ["Zr", 0.1398, 0.6214, 0.7208], ["O", 0.4641, 0.0865, 0.4879], ["O", 0.7612, 0.4063, 0.4102], ["O", 0.7838, 0.2155, 0.1551], ["O", 0.6922, 0.4796, 0.671], ["O", 0.3591, 0.7041, 0.6729], ["N", 0.1367, 0.7482, 0.5905]]}, "structure_after_r2scan": {"lattice_angstrom": [[12.108, 0.089, 0.07], [0.089, 11.459, 0.088], [0.07, 0.088, 11.461]], "sites_fractional": [["O", 0.0443, 0.2033, 0.5712], ["O", 0.2762, 0.8676, 0.9856], ["O", 0.6721, 0.4815, 0.2643], ["O", 0.1039, 0.5995, 0.3559], ["Si", 0.5437, 0.0466, 0.0515], ["Si", 0.1929, 0.5163, 0.4264], ["Si", 0.4542, 0.9975, 0.8057], ["Si", 0.4935, 0.7617, 0.6663], ["O", 0.3741, 0.3349, 0.0913], ["O", 0.1402, 0.0269, 0.6839], ["N", 0.4496, 0.1258, 0.13], ["Si", 0.6974, 0.2481, 0.0544], ["O", 0.2981, 0.9122, 0.5139], ["N", 0.8148, 0.7463, 0.2249], ["O", 0.394, 0.4828, 0.9053], ["Zr", 0.6219, 0.8017, 0.1704], ["Si", 0.8926, 0.5963, 0.8798], ["O", 0.8673, 0.7824, 0.4705], ["O", 0.0542, 0.9957, 0.4846], ["Si", 0.5801, 0.7456, 0.4195], ["O", 0.2264, 0.741, 0.2413], ["Si", 0.8842, 0.4146, 0.3594], ["O", 0.3588, 0.002, 0.3175], ["Si", 0.3453, 0.3595, 0.9562], ["O", 0.309, 0.611, 0.0647], ["O", 0.0183, 0.6647, 0.1517], ["Si", 0.2585, 0.2634, 0.3975], ["O", 0.5161, 0.2594, 0.3016], ["O", 0.2091, 0.3588, 0.9411], ["O", 0.5439, 0.4612, 0.4531], ["O", 0.4888, 0.887, 0.7283], ["N", 0.1317, 0.0566, 0.9323], ["O", 0.6736, 0.772, 0.006], ["Si", 0.6864, 0.5912, 0.755], ["O", 0.806, 0.6491, 0.7811], ["N", 0.482, 0.9595, 0.9488], ["N", 0.9987, 0.2476, 0.8847], ["O", 0.9203, 0.0238, 0.0125], ["O", 0.0023, 0.1977, 0.1095], ["Si", 0.1236, 0.0898, 0.5557], ["Si", 0.4239, 0.4677, 0.38], ["Si", 0.4909, 0.2473, 0.7657], ["O", 0.6337, 0.1379, 0.9986], ["Zr", 0.9352, 0.9158, 0.1549], ["O", 0.6064, 0.3125, 0.791], ["O", 0.2406, 0.0386, 0.133], ["O", 0.4243, 0.7217, 0.9072], ["O", 0.5159, 0.72, 0.2981], ["Si", 0.887, 0.6269, 0.1629], ["O", 0.1661, 0.5213, 0.5685], ["Si", 0.1234, 0.3154, 0.8422], ["Si", 0.8757, 0.3223, 0.8609], ["Zr", 0.3708, 0.6589, 0.2126], ["O", 0.0938, 0.4203, 0.7473], ["N", 0.8348, 0.6101, 0.0218], ["O", 0.2869, 0.2135, 0.268], ["O", 0.904, 0.4583, 0.8602], ["Si", 0.1002, 0.7045, 0.2572], ["Si", 0.4781, 0.2686, 0.1639], ["O", 0.0343, 0.817, 0.3125], ["Zr", 0.5227, 0.243, 0.4876], ["Si", 0.668, 0.5015, 0.4029], ["O", 0.5998, 0.686, 0.7071], ["Si", 0.1984, 0.0792, 0.7982], ["O", 0.0065, 0.6551, 0.8407], ["N", 0.165, 0.3709, 0.412], ["O", 0.6712, 0.8441, 0.363], ["Zr", 0.3056, 0.7408, 0.5301], ["O", 0.6148, 0.9654, 0.143], ["N", 0.4528, 0.4913, 0.238], ["O", 0.5225, 0.1086, 0.7636], ["Si", 0.6925, 0.6331, 0.9966], ["Si", 0.3407, 0.6111, 0.9278], ["O", 0.1953, 0.2192, 0.7699], ["O", 0.8881, 0.5146, 0.2545], ["Si", 0.4084, 0.8379, 0.9873], ["O", 0.7838, 0.3002, 0.9604], ["N", 0.3236, 0.5752, 0.4051], ["O", 0.2346, 0.6258, 0.8462], ["O", 0.8211, 0.2959, 0.7344], ["Si", 0.698, 0.3356, 0.6885], ["Si", 0.3347, 0.092, 0.2107], ["Zr", 0.0246, 0.8313, 0.4896], ["Si", 0.9029, 0.1876, 0.2082], ["Si", 0.3453, 0.0304, 0.4564], ["Si", 0.7795, 0.7487, 0.374], ["O", 0.3725, 0.3415, 0.4315], ["O", 0.3223, 0.026, 0.7976], ["N", 0.4904, 0.775, 0.5204], ["O", 0.6507, 0.557, 0.8885], ["Si", 0.1862, 0.9603, 0.0352], ["O", 0.9183, 0.2878, 0.3063], ["N", 0.2423, 0.1375, 0.4825], ["Si", 0.5774, 0.4707, 0.17], ["N", 0.689, 0.644, 0.4311], ["N", 0.5918, 0.3404, 0.0991], ["O", 0.4048, 0.2629, 0.874], ["O", 0.913, 0.0506, 0.2546], ["Si", 0.0098, 0.1286, 0.9826], ["O", 0.6025, 0.5935, 0.0979], ["O", 0.9577, 0.4495, 0.4708], ["O", 0.4488, 0.7987, 0.117], ["O", 0.6641, 0.265, 0.574], ["Zr", 0.0641, 0.3693, 0.5681], ["O", 0.4459, 0.287, 0.6397], ["O", 0.0849, 0.8924, 0.0976], ["Zr", 0.1268, 0.616, 0.7273], ["O", 0.4616, 0.0837, 0.4961], ["O", 0.7673, 0.4119, 0.4324], ["O", 0.7778, 0.2058, 0.1608], ["O", 0.6976, 0.4789, 0.6717], ["O", 0.3716, 0.6991, 0.6799], ["N", 0.1365, 0.7442, 0.5919]]}, "run_times": ["r²SCAN and HSE06 on the channel's crystal in our DFT code (4 atoms): 11 s on 16 vCPUs (Intel Xeon).", "melt, quench and vibrations of the glass with PET-MAD, 6 runs (113 atoms): 1,919 to 2,531 s each on 4 vCPUs (AMD EPYC).", "r²SCAN relaxation of the glass in our DFT code, 6 runs (113 atoms): 293 to 877 s each on 16 vCPUs (Intel Xeon).", "levels of the glass in our DFT code, once with HSE06 and twice with dielectric-dependent PBE0, 6 runs (113 atoms): 265 to 465 s each on 16 vCPUs (Intel Xeon).", "melt and quench of the insulator on the channel with PET-MAD, 10 runs (303 atoms): 1,390 to 2,240 s each on 16 vCPUs (AMD EPYC).", "r²SCAN relaxation of the stack in our DFT code, 10 runs (393 atoms): 470 to 1,534 s each on 16 vCPUs (Intel Xeon)."]}